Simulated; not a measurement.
{"formula": "BaPb2Sn3Se6", "space_group": "C2/m", "property": "Bader charges", "method": {"name": "r²SCAN+rVV10, with Bader's analysis of the density", "program": "our DFT code", "known_error": "In our tests on over 100 crystals, our DFT code's and VASP's mean charges of an element differed by 0.01 e in the median, and by about 0.3 e at most, in perchlorates, where our DFT code's match a calculation with all the electrons."}, "notes": ["Sites are numbered by element in the order of the structure's list, and are given only where an element's atoms differ by 0.05 e or more.", "A Bader charge is not an oxidation state: in a salt it's usually smaller, and in an alloy it also counts how the atoms share the space.", "Our own script averages the atoms' charges, and gives any maximum of the density on a bond between two like atoms of a non-metal or metalloid to those atoms.", "The values leave out spin–orbit coupling.", "The remaining notes are on the crystal's structure and ground state.", "Without spin–orbit coupling, the gap in r²SCAN+rVV10 of a compound of Pb, Bi or Po can be far wider than the real one, as it is in PbTe and Bi₂Te₃.", "With spin–orbit coupling a gap in r²SCAN+rVV10 is usually too narrow, so it needn't be nearer the real one than the gap without."], "values": {"mean_charges_e": {"Ba": 1.41, "Pb": 0.91, "Sn": 0.94, "Se": -1.01}, "charges_of_unlike_sites_e": {"Se1": -0.94, "Se2": -0.99, "Se3": -1.09}, "mean_basin_volumes_Å3": {"Ba": 27.0, "Pb": 26.3, "Sn": 24.7, "Se": 33.1}}, "structure": {"cell": {"a": 18.909, "b": 4.342, "c": 8.782, "beta": 102.06}, "sites": [["Ba", "2a", 0, 0, 0], ["Pb", "4i", 0.3329, 0, 0.666], ["Sn", "2c", 0, 0, 0.5], ["Sn", "4i", 0.3308, 0, 0.1757], ["Se", "4i", 0.1648, 0, 0.6001], ["Se", "4i", 0.1751, 0, 0.0989], ["Se", "4i", 0.4957, 0, 0.7329]], "relaxed_in": "r²SCAN+rVV10", "starting_structure": "a calculated one from the Alexandria database"}, "ground_state": {"method": "r²SCAN+rVV10", "program": "our DFT code", "energy_above_hull_meV_per_atom": 61, "magnetic_order": "none"}, "run_times": {"this_property": ["Our DFT code, r²SCAN+rVV10 single point with Bader charges (12 atoms, 120 k-points): 18 s on 16 vCPUs (Intel Xeon)."]}}